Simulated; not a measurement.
{"formula": "V2RhPd3", "space_group": "Pmm2", "property": "magnetic ground state among collinear orders", "method": {"name": "r²SCAN", "program": "dft", "known_error": "On metals of V to Ni other than oxides and halides in our tests, it told rightly whether a magnet has a net moment or is an antiferromagnet in 82 of 96, made strong magnets' net moments 14% too large on average, and gave moments to 13 of 22 that have no magnetic order. Its competing phases and elements may have used any of our builds. Put on one zero, their energies agreed within 0.13 meV per atom in nine of ten, but about one magnetic run in fifty ended in another state."}, "notes": ["The moments are spins alone, and a site's is that within a sphere whose radius is about 0.4 of its atom's shortest bond.", "A label such as V1 counts that element's sites, in the structure's order.", "Plain r²SCAN's moments in the antiferromagnetic metals that we tested were about right where the measured ones are large, but 1 to 2 μB too high where those are about 2 μB or less. Plain r²SCAN also gives moments, small or large, to many metals that have no magnetic order."], "caution": "Some of these results are doubtful; see the notes after them.", "structure": {"cell": {"a": 2.745, "b": 3.706, "c": 8.36}, "sites": [["V", "1a", 0, 0, 0], ["V", "1d", 0.5, 0.5, 0.486], ["Rh", "1a", 0, 0, 0.3397], ["Pd", "1a", 0, 0, 0.6595], ["Pd", "1d", 0.5, 0.5, 0.1614], ["Pd", "1d", 0.5, 0.5, 0.8368]], "relaxed_in": "r²SCAN", "starting_structure": "a calculated one from the Open Quantum Materials Database"}, "values": {"magnetic_order": "antiferromagnetic", "kind_of_order_is_decided_in_this_method": true, "net_moment_μB_per_formula_unit": 0.0, "site_moments_μB": {"V1": [1.45, -1.45], "V2": [0.78, -0.78], "Rh": [0.1, -0.1], "Pd1": [0.05, -0.05]}, "list_of_orders": [{"order": "the ground state's order (spins opposed in all of the V1–V1 pairs at 2.76 Å, none of the V2–V2 pairs at 2.76 Å, all of the V1–V1 pairs at 3.67 Å and half of the V1–V2 pairs at 4.67 Å)", "energy_meV_per_magnetic_atom": -30}, {"order": "spins opposed in all of the V1–V1 pairs at 2.76 Å, none of the V2–V2 pairs at 2.76 Å, half of the V1–V1 pairs at 3.67 Å and half of the V1–V2 pairs at 4.67 Å", "energy_meV_per_magnetic_atom": -23}, {"order": "spins opposed in all of the V1–V1 pairs at 2.76 Å, all of the V2–V2 pairs at 2.76 Å, all of the V1–V1 pairs at 3.67 Å and half of the V1–V2 pairs at 4.67 Å", "energy_meV_per_magnetic_atom": -19.7}, {"order": "spins opposed in none of the V1–V1 pairs at 2.76 Å, none of the V2–V2 pairs at 2.76 Å, none of the V1–V1 pairs at 3.67 Å and all of the V1–V2 pairs at 4.67 Å (0.8 μB on V)", "energy_meV_per_magnetic_atom": 0}]}, "ground_state": {"method": "r²SCAN", "program": "dft", "energy_above_hull_meV_per_atom": 43}, "notes_on_the_results": {"notes": ["By their coarse meshes of k-points, the list's energies can be several meV off.", "Spins are opposed in all of the V1–V1 pairs at 2.74 Å and in none of the V2–V2 pairs at 2.74 Å.", "This is the lowest state found from 13 collinear starts. The list's distances and energies, per V, are from rougher runs with fewer k-points, on the structure relaxed from parallel spins. With the two compared states relaxed and with the full k-points, this state lies 32 meV per V below the state that parallel spins led to. Some spins of a parallel start turned over by themselves, so there is no relaxed parallel state to compare with. The list leaves out further states, from −17.6 up."]}}